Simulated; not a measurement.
{"formula": "RhSnF6", "space_group": "P-1", "property": "orbital make-up of the electronic states", "method": {"name": "r²SCAN, with Löwdin's projections of the states", "program": "our DFT code", "known_error": "In our tests on 61 crystals, our DFT code and VASP agreed within 0.05 eV on a centre and 1 point on a share nine times in ten, but another choice of orbitals often changes a share by 10 to 60% of itself, and typically moves a centre by 0.1 eV, or by 0.3 for an early metal's d and 0.7 for a metal's p."}, "notes": ["Our DFT code projects the states on free atoms' orbitals, made orthogonal by Löwdin's method, and our own script averages over energy, so counts and shares are approximate.", "A shell's centre is the mean energy of the middle 80% of its filled states, over all its element's atoms, and its marks are the means around their 10% and 90% points. Its count includes its share of the bonds, so a formally empty shell has one too.", "What a shell has below the lowest energy that is counted, as in the 2s bands of N, O and F, is left out, so its count can be short.", "Energies are from the valence-band top, and states are counted down to −12 eV, or −17 for Sn 5s. A shell may have gaps between its marks, so its centre is a mean and needn't be a level. Weight in a distant band can pull a mark far out, and the centre too.", "The shares of the highest filled and the lowest empty state are means over any states that are degenerate with them. Those within 0.3 eV can differ, since a flatter band nearby can outweigh that state.", "The rest of the states lies in shells that aren't named, such as most elements' outer s, or in no orbital, as between the atoms. Most metals' empty p shells aren't projected on, so their neighbours' counts and shares take in part of that weight.", "These states are calculated without spin–orbit coupling, which would split Sn 5p.", "The remaining notes are on the crystal's structure and ground state.", "The magnetic orders were compared without spin–orbit coupling, which is strong on Rh, and can change which is lowest.", "r²SCAN can choose the wrong magnetic order, or give one to a crystal that really has none."], "caution": "The crystal's structure or ground state is in some doubt; see the notes after the results.", "structure": {"cell": {"a": 5.062, "b": 5.143, "c": 5.526, "alpha": 64.27, "beta": 89.51, "gamma": 61.48}, "sites": [["Rh", "1a", 0, 0, 0], ["Sn", "1f", 0.5, 0, 0.5], ["F", "2i", 0.1121, 0.143, 0.2566], ["F", "2i", 0.2493, 0.1573, 0.7436], ["F", "2i", 0.4301, 0.45, 0.2736]], "relaxed_in": "r²SCAN", "starting_structure": "a calculated one from the Alexandria database"}, "values": {"filled_shells": {"Rh 4d": {"electrons_per_atom": 7.4, "centre_eV": -1.02, "lower_mark_eV": -5.9, "upper_mark_eV": -0.2}, "Sn 5s": {"electrons_per_atom": 0.5, "centre_eV": -9.14, "lower_mark_eV": -9.3, "upper_mark_eV": -5.8}, "Sn 5p": {"electrons_per_atom": 0.6, "centre_eV": -6.77, "lower_mark_eV": -7.6, "upper_mark_eV": -4.7}, "F 2p": {"electrons_per_atom": 5.6, "centre_eV": -5.25, "lower_mark_eV": -7.4, "upper_mark_eV": -4.1}}, "shares_within_0.3_eV_of_the_valence_band_top_percent": {"Rh 4d": 80, "F 2p": 16, "Sn 5s": 1, "the rest": 3}, "shares_within_0.3_eV_of_the_conduction_band_bottom_percent": {"Rh 4d": 69, "F 2p": 19, "Sn 5s": 5, "Sn 5p": 1, "the rest": 6}, "shares_of_the_highest_filled_state_percent": {"Rh 4d": 72, "F 2p": 21, "the rest": 6}, "shares_of_the_lowest_empty_state_percent": {"Rh 4d": 65, "F 2p": 19, "Sn 5s": 9, "the rest": 6}, "other_spins_edge_below_the_valence_band_top_eV": 0.26, "other_spins_edge_above_the_conduction_band_bottom_eV": 0.48, "top_and_bottom_have_opposite_spins": false}, "ground_state": {"method": "r²SCAN", "program": "our DFT code", "energy_above_hull_meV_per_atom": 53, "magnetic_order": "ferromagnetic", "kind_of_order_is_decided_in_this_method": false}, "notes_on_the_results": {"notes": ["The remaining notes are on the crystal's structure and ground state.", "The magnetic order is undecided, since the lowest states are too close to rank with confidence.", "The gap depends on the order: in r²SCAN and on the same k-points, another state, with opposed spins and no net moment, has a gap that is 0.20 eV wider.", "Without a U, the gap in r²SCAN of a compound with moments on an open d shell can be several times too narrow."]}, "run_times": {"this_property": ["Our DFT code, r²SCAN single point with density of states (8 atoms, 210 k-points, 2,184-point k-mesh for the density of states, spin-polarised): 35 s on 16 vCPUs (AMD EPYC)."]}}